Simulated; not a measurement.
{"formula": "SrAgAs", "space_group": "P-62m", "property": "relaxed structure and formation energy", "method": {"name": "r²SCAN", "program": "dft", "known_error": "On compounds other than oxides and halides in our tests, it missed measured formation enthalpies by 0.06 eV per atom and volumes by 1.6% on average. Its competing phases and elements may have used any of our builds. Put on one zero, their energies agreed within 0.13 meV per atom in nine of ten, but about one magnetic run in fifty ended in another state."}, "notes": ["A learned potential took the relaxation's first steps, and DFT finished it. No distortion of lower symmetry was looked for, except any that an order of spins or orbitals brings, so the crystal may be unstable against one.", "The hull is built from a list of measured and predicted phases of these elements, in the same method. Most of those were relaxed by a learned potential and then loosely by DFT, which in a few left the potential's cell as it was.", "In our tests the cohesive energies of 22 transition metals missed by 0.4 eV per atom on average, and a compound carries its elements' errors in proportion.", "A label such as As1 counts that element's sites, in the structure's order.", "The formation energy is relative to fcc Sr (ferromagnetic in r²SCAN, unlike the real metal; the moments lower that metal by about 8 meV per Sr atom), fcc Ag and black As (not its usual form)."], "caution": "Some of these results are doubtful; see the notes after them.", "structure": {"cell": {"a": 7.446, "c": 4.469}, "sites": [["Sr", "3f", 0.4148, 0, 0], ["Ag", "3g", 0.755, 0, 0.5], ["As", "1a", 0, 0, 0], ["As", "2d", "1/3", "2/3", 0.5]], "relaxed_in": "r²SCAN", "before_relaxation": {"source": "a calculated one from the Open Quantum Materials Database", "space_group": "P-62m", "cell": {"a": 7.461, "c": 4.458}, "sites": [["Sr", "3f", 0.4144, 0, 0], ["Ag", "3g", 0.7515, 0, 0.5], ["As", "1a", 0, 0, 0], ["As", "2d", "1/3", "2/3", 0.5]]}}, "values": {"formation_energy_eV_per_atom": -0.875, "energy_above_hull_meV_per_atom": 48, "cohesive_energy_eV_per_atom": 3.39, "band_gap_eV": 0.0, "states_at_fermi_level_per_eV_per_atom": 0.005, "unenhanced_sommerfeld_coefficient_mJ_per_K2_per_mol_of_atoms": 0.011, "density_g_per_cm3": 6.28, "volume_Å3_per_atom": 23.84, "magnetic_order": "none", "dimensions_of_bonding": 3, "is_polar": false, "nearest_neighbours_Å": {"Ag–As": 2.87, "Sr–As": 3.09}, "neighbours": {"Sr": "5 As (1 at 3.09 and 4 at 3.16 Å) and 6 Ag (2 at 3.38 and 4 at 3.50 Å)", "Ag": "4 As (2 at 2.87 and 2 at 2.88 Å), 2 Ag at 3.16 Å and 6 Sr (2 at 3.38 and 4 at 3.50 Å) [AgAs₄ tetrahedron, angles 97 to 115°]", "As1": "6 Ag at 2.88 Å and 3 Sr at 3.09 Å", "As2": "3 Ag at 2.87 Å and 6 Sr at 3.16 Å [AsAg₃Sr₆ tricapped trigonal prism]"}, "shortest_distances_of_other_pairs_Å": {"Sr–Sr": 3.88}, "lowest_mixture_of_other_formulas": [{"formula": "SrAs", "space_group": "P-62m", "share_of_atoms": 0.667, "formation_energy_eV_per_atom": -1.291, "structure_is_from": "the Materials Project"}, {"formula": "Ag", "share_of_atoms": 0.333}], "energy_above_that_mixture_meV_per_atom": -14}, "measured": ["Measured on SrAgAs (P63/mmc): volume 24.55 Å³/atom (diffraction)."], "notes_on_the_results": {"notes": ["The states at the Fermi level are averaged over about 0.1 eV. The mesh of k-points doesn't resolve so few, so they and the Sommerfeld coefficient are only rough.", "Through its 5 As, Sr shares edges with 6 Sr and 6 Ag, and corners with 10 Sr (Sr–As–Sr 120 to 139°) and 6 Ag. Through its 4 As, Ag shares edges with 6 Sr and 2 Ag, and corners with 6 Sr and 10 Ag (Ag–As–Ag 102 to 143°).", "The crystal lies 48 meV per atom above another structure of this formula, a measured one (COD 7209311) in space group P6_3/mmc. That structure has a formation energy of −0.923 eV per atom and 24.9 Å³ per atom, and is listed with 6 atoms in its primitive cell. On its own mesh of k-points, that structure's gap is 0.1 eV in r²SCAN (a full calculation, which looks between those k-points, may find it up to 1 eV narrower, or closed).", "The relaxed crystal is itself among the listed phases, one built by analogy with a form of CaAgAs.", "No moments survive from a start with parallel spins.", "Any gap is under 0.05 eV, as the valence and conduction bands touch or nearly do. They are at most 0.01 eV apart.", "Its bands, in r²SCAN, touch or overlap only slightly, and that functional can close a real gap."]}, "run_times": {"relaxation_and_ground_state": ["The learned potential PET-MAD, first guess at the structure, which DFT may not use (9 atoms): 12 s on 4 vCPUs (AMD EPYC).", "r²SCAN single point, 3 runs (9 atoms): from 9 s (45 k-points, spin-polarised) to 18 s (360 k-points) on 4 vCPUs (AMD EPYC), summing to 41 s.", "r²SCAN relaxation (9 atoms, 112 k-points, 5 steps): 21 s on 4 vCPUs (AMD EPYC).", "r²SCAN single point with band energies, 4 runs (9 atoms, 175 k-points): from 15 s (bands at 14 k-points) to 32 s (bands at 77 k-points) on 4 vCPUs (AMD EPYC), summing to 97 s.", "r²SCAN single point with band energies (9 atoms, 175 k-points, bands at 308 k-points): 15 s on 16 vCPUs (AMD EPYC).", "Together these used 15 vCPU-minutes."]}}